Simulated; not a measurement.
{"formula": "K2TeSe", "space_group": "Pnma", "property": "electric field gradients and quadrupole couplings", "method": {"name": "r²SCAN+rVV10", "program": "dft", "known_error": "In our tests on 74 crystals, 83 quadrupole couplings of various elements lay typically 10% from the measured ones, and within 25% four times in five, though small ones can be far off."}, "notes": ["The gradients are for atoms at rest. Vzz is the tensor's principal value of largest size. A coupling is the size of eQVzz/h, for the isotope's tabulated quadrupole moment Q (Stone, IAEA, INDC(NDS)-0833, 2021).", "Spin–orbit coupling is left out, which can move the gradients at and beside Te. In our tests it moved some heavy elements' by next to nothing, and Bi's in Bi₂Se₃ by over half.", "The remaining notes are on the crystal's structure and ground state.", "The gap in r²SCAN+rVV10 is typically 20 to 30% too narrow, by our tests."], "structure": {"cell": {"a": 9.253, "b": 9.339, "c": 6.254}, "sites": [["K", "8d", 0.1255, 0.0441, 0.2491], ["Te", "4c", 0.1251, 0.25, 0.7461], ["Se", "4c", 0.375, 0.25, 0.4714]], "relaxed_in": "r²SCAN+rVV10", "starting_structure": "a guess, made by putting other elements into another crystal's structure, and relaxing or resizing it with learned potentials"}, "values": {"sites": {"K": {"Vzz_1e21_V_per_m2": 1.63, "asymmetry": 0.66, "Vzz_axis": "at 83° to its shortest bond (to Se)", "isotope": "39K", "quadrupole_coupling_size_MHz": 2.38, "highest_NQR_line_MHz": 1.27}, "Te": {"Vzz_1e21_V_per_m2": 102, "asymmetry": 0.01}, "Se": {"Vzz_1e21_V_per_m2": -26.0, "asymmetry": 0.58}}}, "ground_state": {"method": "r²SCAN+rVV10", "program": "dft", "energy_above_hull_meV_per_atom": 0, "magnetic_order": "none"}, "run_times": {"this_property": ["r²SCAN+rVV10 single point with electric field gradients (16 atoms, 72 k-points): 7 s on 16 vCPUs (AMD EPYC)."]}}